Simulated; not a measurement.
{"formula": "KNbI3Cl3", "space_group": "R3m", "property": "Bader charges", "method": {"name": "r²SCAN+rVV10, with Bader's analysis of the density", "program": "our DFT code", "known_error": "In our tests on over 100 crystals, our DFT code's and VASP's mean charges of an element differed by 0.01 e in the median, and by about 0.3 e at most, in perchlorates, where our DFT code's match a calculation with all the electrons."}, "notes": ["A Bader charge is not an oxidation state: in a salt it's usually smaller, and in an alloy it also counts how the atoms share the space.", "Our own script averages the atoms' charges, and gives any maximum of the density on a bond between two like atoms of a non-metal or metalloid to those atoms.", "The values leave out spin–orbit coupling.", "The remaining notes are on the crystal's structure and ground state.", "With spin–orbit coupling a gap in r²SCAN+rVV10 is usually too narrow, so it needn't be nearer the real one than the gap without."], "caution": "The crystal's structure or ground state is in some doubt; see the notes after the results.", "structure": {"cell": {"a": 7.779, "c": 17.667}, "sites": [["K", "3a", 0, 0, 0], ["Nb", "3a", 0, 0, 0.2361], ["I", "9b", 0.1659, 0.8341, 0.3271], ["Cl", "9b", 0.1887, 0.8113, 0.8264]], "relaxed_in": "r²SCAN+rVV10", "starting_structure": "a calculated one, made by putting other elements into a structure from the Materials Project or the Crystallography Open Database and relaxing it with the learned potential PET-OMat"}, "values": {"mean_charges_e": {"K": 0.9, "Nb": 2.15, "I": -0.43, "Cl": -0.58}, "mean_basin_volumes_Å3": {"K": 24.5, "Nb": 12.3, "I": 47.7, "Cl": 33.6}}, "ground_state": {"method": "r²SCAN+rVV10", "program": "our DFT code", "energy_above_hull_meV_per_atom": 74, "magnetic_order": "none"}, "notes_on_the_results": {"notes": ["The basins leave out 9% of the cell, where the density is under 0.001 electrons per bohr³.", "The remaining notes are on the crystal's structure and ground state.", "The crystal's relaxation moved far from the starting structure.", "At its size, the gap in r²SCAN+rVV10 is typically 20 to 40% too narrow, by our tests, and can be under half the real one."]}, "run_times": {"this_property": ["Our DFT code, r²SCAN+rVV10 single point with Bader charges (8 atoms, 5×5×5 k-mesh): 37 s on 4 vCPUs (Intel Xeon)."]}}